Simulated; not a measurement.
{"formula": "CaMg2Zn2In2", "space_group": "R-3m", "property": "plasma frequency and Fermi velocity", "method": {"name": "r²SCAN", "program": "The DFT code and BoltzTraP2 26.3.1", "known_error": "In our tests on 28 metals, its plasma frequencies missed the measured ones by 13% in the median and were mostly too high, most of all in the magnets Fe and FeSn, at 1.7 and 2.6 times the measured."}, "notes": ["BoltzTraP2 interpolated the bands from 144 irreducible k-points. The sums over the Fermi surface are at 300 K, without spin–orbit coupling. The plasma frequency is Drude's, unscreened. All electrons are taken to have one mean free path λ, which isn't calculated. Correlations that make electrons heavier are left out."], "values": {"plasma_frequency_eV": 4.32, "rms_fermi_velocity_1e5_m_per_s": 7.46, "resistivity_times_mean_free_path_1e-16_ohm_m2": 20.8, "lowest_plasma_frequency_eV": 3.51, "highest_plasma_frequency_eV": 4.67, "resistivity_times_mean_free_path_along_best_axis_1e-16_ohm_m2": 18.6, "resistivity_times_mean_free_path_along_worst_axis_1e-16_ohm_m2": 27.2}, "structure": {"cell": {"a": 4.607, "c": 26.157}, "sites": [["Ca", "3a", 0, 0, 0], ["Mg", "6c", 0, 0, 0.1344], ["Zn", "6c", 0, 0, 0.4091], ["In", "6c", 0, 0, 0.2523]], "relaxed_in": "r²SCAN", "starting_structure": "a calculated one from the Alexandria database"}, "ground_state": {"method": "r²SCAN", "program": "dft", "energy_above_hull_meV_per_atom": 77, "magnetic_order": "none"}, "notes_on_the_results": {"notes": ["The plasma frequency is 4.67 eV in the ab plane and 3.51 along c, with a root mean square of 4.32. On their own k-mesh, these sums have 0.29 states per eV and atom at the Fermi level.", "The resistivity times λ is 18.6 × 10⁻¹⁶ Ω m² in the ab plane and 27.2 along c, with a harmonic mean of 20.8."]}, "run_times": {"this_property": ["r²SCAN single point with band energies, 2 runs (7 atoms, 338 k-points): 10 s (bands at 58 k-points) and 17 s (bands at 144 k-points) on 4 vCPUs.", "r²SCAN single point with band energies (7 atoms, 338 k-points, bands at 320 k-points): 12 s on 16 vCPUs (Intel Xeon).", "BoltzTraP2, band interpolation and Boltzmann transport, 2 runs (7 atoms, 6 bands): 11 s (58 irreducible k-points) and 12 s (144 irreducible k-points) on 4 vCPUs.", "Together these used 6.5 vCPU-minutes."]}}